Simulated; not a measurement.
{"formula": "Ag3AuZn3", "space_group": "Cmmm", "property": "relaxed structure and formation energy", "method": {"name": "r²SCAN", "program": "dft", "known_error": "On alloys and other crystals with few anions or none in our tests, it missed measured formation enthalpies by 0.05 eV per atom and volumes by 1.5% on average. Its competing phases and elements may have used any of our builds. Put on one zero, their energies agreed within 0.13 meV per atom in nine of ten, but about one magnetic run in fifty ended in another state."}, "notes": ["DFT took every step of the relaxation. No distortion of lower symmetry was looked for, except any that an order of spins or orbitals brings, so the crystal may be unstable against one.", "The values with spin–orbit coupling rest on a further run, with no atom moved. All the others leave it out.", "The hull is built from a list of measured and predicted phases of these elements, in the same method. Most of those were relaxed by a learned potential and then loosely by DFT, which in a few left the potential's cell as it was.", "In our tests the cohesive energies of 22 transition metals missed by 0.4 eV per atom on average, and a compound carries its elements' errors in proportion.", "The states at the Fermi level are averaged over about 0.1 eV.", "A label such as Ag1 counts that element's sites, in the structure's order.", "The formation energy is relative to fcc Ag, fcc Au and hcp Zn.", "Our list of phases has no other structure of this formula, so none was compared."], "values": {"formation_energy_eV_per_atom": -0.035, "energy_above_hull_meV_per_atom": 72, "cohesive_energy_eV_per_atom": 2.38, "band_gap_eV": 0.0, "states_at_fermi_level_per_eV_per_atom": 0.26, "unenhanced_sommerfeld_coefficient_mJ_per_K2_per_mol_of_atoms": 0.62, "density_g_per_cm3": 10.12, "volume_Å3_per_atom": 16.79, "magnetic_order": "none", "formation_energy_with_spin_orbit_eV_per_atom": -0.04, "band_gap_with_spin_orbit_eV": 0.0, "states_at_fermi_level_with_spin_orbit_per_eV_per_atom": 0.26, "dimensions_of_bonding": 3, "is_polar": false, "nearest_neighbours_Å": {"Au–Zn": 2.61, "Ag–Zn": 2.64, "Ag–Ag": 2.81}, "neighbours": {"Ag1": "6 Zn (2 at 2.64 and 4 at 2.71 Å) and 4 Ag (2 at 2.81 and 2 at 2.83 Å)", "Ag2": "7 Ag (2 at 2.83, 1 at 2.97 and 4 at 3.45 Å), 6 Zn (4 at 2.84 and 2 at 3.43 Å) and 2 Au at 2.88 Å", "Ag3": "6 Zn (4 at 2.80 and 2 at 3.43 Å), 7 Ag (2 at 2.81, 1 at 3.09 and 4 at 3.45 Å) and 2 Au at 2.85 Å", "Au": "6 Zn (2 at 2.61 and 4 at 2.68 Å) and 4 Ag (2 at 2.85 and 2 at 2.88 Å)", "Zn1": "2 Au at 2.61 Å, 6 Ag (2 at 2.64 and 4 at 3.43 Å) and 6 Zn (1 at 2.68, 1 at 2.72 and 4 at 3.30 Å)", "Zn2": "2 Au at 2.68 Å, 4 Zn (2 at 2.70 and 2 at 3.30 Å) and 6 Ag (2 at 2.71, 2 at 2.80 and 2 at 2.84 Å) [distorted cuboctahedron]"}, "lowest_mixture_of_other_formulas": [{"formula": "AgAuZn2", "space_group": "Fm-3m", "share_of_atoms": 0.571, "formation_energy_eV_per_atom": -0.158, "structure_is_from": "the Materials Project"}, {"formula": "Ag2Zn", "space_group": "P-62m", "share_of_atoms": 0.429, "formation_energy_eV_per_atom": -0.038, "structure_is_from": "Alexandria"}], "energy_above_that_mixture_meV_per_atom": 72}, "structure": {"cell": {"a": 9.257, "b": 9.41, "c": 5.398}, "sites": [["Ag", "4g", 0.2459, 0, 0], ["Ag", "4h", 0.3397, 0, 0.5], ["Ag", "4i", 0, 0.3357, 0], ["Au", "4j", 0, 0.2372, 0.5], ["Zn", "4k", 0, 0, 0.2481], ["Zn", "8m", 0.25, 0.25, 0.2498]], "relaxed_in": "r²SCAN", "before_relaxation": {"source": "a calculated one from the Alexandria database", "space_group": "Cmmm", "cell": {"a": 9.393, "b": 9.473, "c": 5.483}, "sites": [["Ag", "4g", 0.2464, 0, 0], ["Ag", "4h", 0.3383, 0, 0.5], ["Ag", "4i", 0, 0.3319, 0], ["Au", "4j", 0, 0.2377, 0.5], ["Zn", "4k", 0, 0, 0.2478], ["Zn", "8m", 0.25, 0.25, 0.2512]]}}, "notes_on_the_results": {"notes": ["No lower state came from starting with parallel spins."]}, "run_times": {"relaxation_and_ground_state": ["The learned potential PET-MAD, first guess at the structure, which DFT may not use (14 atoms): 14 s on 4 vCPUs (AMD EPYC).", "r²SCAN single point, 8 runs (14 atoms): from 19 s (128 k-points, light settings) to 35 s (128 k-points, spin-polarised, light settings) on 4 vCPUs (Intel Xeon), summing to 3.5 min.", "r²SCAN single point, 2 runs (14 atoms, 384 k-points): 15 to 20 s each on 16 vCPUs (Intel Xeon).", "r²SCAN relaxation, 5 runs (14 atoms): from 6 s (75 k-points, 4 steps) to 33 s (384 k-points, 5 steps) on 16 vCPUs (Intel Xeon), summing to 1.8 min.", "r²SCAN single point with band energies (14 atoms, 180 k-points, bands at 154 k-points): 43 s on 16 vCPUs (Intel Xeon).", "r²SCAN single point with density of states (14 atoms, 90 k-points, 720-point k-mesh for the density of states): 21 s on 16 vCPUs (Intel Xeon).", "r²SCAN+SOC single point with density of states (14 atoms, 90 k-points, 720-point k-mesh for the density of states): 70 s on 16 vCPUs (Intel Xeon).", "Together these used 89 vCPU-minutes."]}}